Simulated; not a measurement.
{"formula": "ZrRhBi", "space_group": "F-43m", "property": "elastic stiffness", "method": {"name": "r²SCAN, from the stresses under strains of about 1% with the atoms relaxed, at 0 K", "program": "dft", "known_error": "In our tests of r²SCAN on semiconductors and insulators without moments, the bulk modulus was typically 6% from the measured one (167 crystals), and the shear modulus 4%, mostly too high (57)."}, "notes": ["The constants are the independent ones, in Voigt's notation.", "The first three moduli are a polycrystal's, as Hill's means of Reuss's and Voigt's bounds, and they give the sound speeds and the Debye temperature. The hydrostatic bulk modulus is a single crystal's, in the limit of zero pressure. The minimum conductivity is Cahill's estimate of what vibrations alone would carry in the same solid fully disordered, at high temperature, and isn't the crystal's.", "An elastically stable crystal can still have unstable vibrations.", "The values leave out spin–orbit coupling."], "caution": "The crystal's structure or ground state is in some doubt; see the notes after the results.", "values": {"bulk_modulus_GPa": 134, "shear_modulus_GPa": 57.0, "young_modulus_GPa": 150, "poisson_ratio": 0.31, "elastically_stable": true, "elastic_constants_GPa": {"C11": 213, "C12": 94.7, "C44": 55.5}, "density_g_per_cm3": 10.2, "hydrostatic_bulk_modulus_GPa": 134, "bulk_modulus_bounds_GPa": [134, 134], "shear_modulus_bounds_GPa": [57.0, 57.1], "universal_anisotropy_index": 0.01, "bulk_over_shear_modulus": 2.35, "young_moduli_along_x_y_z_GPa": [155, 155, 155], "linear_compressibilities_along_x_y_z_per_TPa": [2.48, 2.48, 2.48], "longitudinal_sound_speed_km_per_s": 4.54, "transverse_sound_speed_km_per_s": 2.37, "mean_sound_speed_km_per_s": 2.65, "debye_temperature_K": 282, "minimum_lattice_thermal_conductivity_W_per_m_K": 0.66}, "structure": {"cell": {"a": 6.406}, "sites": [["Zr", "4a", 0, 0, 0], ["Rh", "4c", 0.25, 0.25, 0.25], ["Bi", "4b", 0.5, 0.5, 0.5]], "relaxed_in": "r²SCAN", "starting_structure": "a calculated one, made by putting other elements into a structure from the Materials Project or the Crystallography Open Database and relaxing it with the learned potential PET-OMat"}, "ground_state": {"method": "r²SCAN", "program": "dft", "energy_above_hull_meV_per_atom": 0, "magnetic_order": "none"}, "notes_on_the_results": {"notes": ["The remaining notes are on the crystal's structure and ground state.", "Spin–orbit coupling narrows the gap in r²SCAN little, if at all. In our tests on such compounds of Pb, Bi or Po, that gap was typically 20 to 30% narrower than HSE06's, which may itself be too wide."]}, "run_times": {"this_property": ["r²SCAN relaxation in a fixed cell for the elastic constants, 2 runs (3 atoms, 7×7×7 k-mesh, 4 steps): 9 to 40 s each on 4 vCPUs (AMD EPYC)."]}}